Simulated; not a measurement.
{"formula": "Sr3TeS2", "space_group": "Immm", "property": "point defect", "of": {"defect": "N on Te's site"}, "method": {"name": "HSE06 supercell at one k-point, with the atoms held where r²SCAN+rVV10 left them after a search in PBEsol, and corrected for its size", "program": "VASP 6.6.1, with our DFT code for the band gap and the permittivities, and pydefect 0.10.1 for the correction"}, "notes": ["Charges from +1 to −1 were calculated, in a supercell of 48 atoms whose images lie 10.8 Å apart. There, at one mean-value k-point, away from Γ, VASP relaxed eleven defect structures with PBEsol, and then, with r²SCAN+rVV10, the best at each charge that the defect held. A relaxation stops, often at its first step in the second functional, once it is predicted to gain under 4 meV more in the first or 8 meV in the second, and that gain is counted. One that runs out of steps may have up to 50 meV left. The size correction (after Kumagai and Oba) uses a static permittivity of 10.6 to 14.2 by axis.", "Each charge's spin was chosen at a k-point that splits degenerate levels, and in PBEsol unless another came close there, so a higher one may be the true one. Only the nearest neighbours are listed, so longer bonds may be left out.", "The remaining notes are on the crystal's structure and ground state.", "The gap in r²SCAN+rVV10 is typically 20 to 30% too narrow, by our tests.", "With spin–orbit coupling a gap in r²SCAN+rVV10 is usually too narrow, so it needn't be nearer the real one than the gap without."], "caution": "Some of these results are doubtful; see the notes after them.", "values": {"host_band_gap_eV": 2.65, "stable_charges": [1, 0, -1], "transition_levels": [{"charges": "+1/0", "above_valence_band_eV": 0.4, "below_conduction_band_eV": 2.25}, {"charges": "0/-1", "above_valence_band_eV": 1.24, "below_conduction_band_eV": 1.41}]}, "structure": {"cell": {"a": 4.384, "b": 6.296, "c": 13.246}, "sites": [["Sr", "2a", 0, 0, 0], ["Sr", "4i", 0, 0, 0.3176], ["Te", "2d", 0.5, 0, 0.5], ["S", "4j", 0.5, 0, 0.165]], "relaxed_in": "r²SCAN+rVV10", "starting_structure": "a calculated one from the Alexandria database"}, "ground_state": {"method": "r²SCAN+rVV10", "program": "our DFT code", "energy_above_hull_meV_per_atom": 55, "magnetic_order": "none"}, "notes_on_the_results": {"notes": ["VASP then ran HSE06 on three of the defect's structures and on the perfect cell, with the atoms held. Those are the states that were stable in r²SCAN or might become so, and the hybrid hasn't tested any other charge. The valence-band top is the perfect cell's highest level, moved by r²SCAN's step from its k-point to the true top, and the gap of 2.6 eV is HSE06's by our DFT code. These values leave out spin–orbit coupling, which narrows the ground state's gap by 0.10 eV.", "As the Fermi level rises through the gap, the defect's charge goes from +1 to 0, then −1. (+1/0) lies 0.40 eV above the valence-band top and 2.25 eV below the conduction-band bottom. (0/−1) lies 1.24 eV above the valence-band top and 1.41 eV below the conduction-band bottom.", "Counting from the valence-band top, the study from r²SCAN+rVV10's energies, in the same gap, has (+1/0) at 0.23 eV; (0/−1) at 1.14 eV.", "At a charge of −1, it has 6 Sr at 2.73 to 2.89 Å, where Te had 6 Sr at 3.15 to 3.26 Å. At a charge of 0, with one unpaired electron and 94% of the atoms' spin on one N, it has 6 Sr at 2.79 to 3.21 Å, where Te had 6 Sr at 3.15 to 3.26 Å. At a charge of +1, with two unpaired electrons and 93% of the atoms' spin on one N, it has 6 Sr at 3.01 to 3.28 Å, where Te had 6 Sr at 3.15 to 3.26 Å.", "HSE06 often makes so wide a gap too narrow, by a few tenths of an eV or, in the widest, by over 2 eV, so levels may lie further from one edge or both than is given, and one just inside the true gap may be missed."], "on_the_method": {"known_error": "Only two deep acceptors' levels were checked, which were 0.06 and 0.13 eV deeper than measured."}}, "run_times": {"this_property": ["Our DFT code, r²SCAN single point, 2 runs (6 atoms): 6 s (48 k-points) and 10 s (192 k-points) on 4 vCPUs (AMD EPYC).", "Our DFT code, r²SCAN single point with band energies, 3 runs (6 atoms): from 8 s (48 k-points, bands at 24 k-points) to 13 s (48 k-points, bands at 78 k-points) on 4 vCPUs, summing to 31 s.", "Our DFT code, HSE06 single point with band energies (6 atoms, 48 k-points, bands at 2 k-points): 45 s on 16 vCPUs (Intel Xeon).", "Our DFT code, r²SCAN DFPT Γ-point phonons, permittivity and Born charges with their ground state (6 atoms, 72 k-points, further k-points of its own for the field's response): 37 s on 16 vCPUs (Intel Xeon).", "pydefect, finite-size charge corrections, 12 runs: 1 to 3 s each on 4 vCPUs, summing to 24 s.", "Its runs, timed or not, include those on the perfect crystal, and the semilocal search for the defect's structures."]}}